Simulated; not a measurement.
{"reaction": "GaEt3(PMe3) → GaEt3 + PMe3", "what": "Loss of PMe3 from triethyl(trimethylphosphine)gallium as a neutral molecule, in the gas", "ligands": {"Et": "ethyl", "PMe3": "trimethylphosphine"}, "about": "Each species is calculated as one uncharged molecule in vacuum, in its lowest form found, whatever its form in a real solid, liquid or vapour. Molecules are chosen to fill series, and some have never been made.", "series": ["Loss of L from GaEt3L as a neutral molecule, in the gas", "Loss of PMe3 from Ga(PMe3)Z3 as a neutral molecule, in the gas"], "method": {"program": "The DFT code, in Gaussian basis sets, with all electrons and scalar relativity (X2C).", "structures": "Shapes, conformers and spins were searched with the learned potential OrbMol-v2. The lowest few of each spin were then relaxed in PBE0-D3(BJ), which also gave the harmonic vibrations. That used x2c-TZVPPall on C and H, and the energies' basis on other atoms.", "energies": "Single points on those structures, each with a search for lower electronic states, in x2c-TZVPPall (quadruple zeta from K on) with added diffuse functions, and with no counterpoise correction. Open shells are unrestricted, and so is a singlet where that lowers it. Each species has the spin that is lowest in ωB97M-V, which is the main method. ωB97M(2) is a double hybrid.", "CCSD(T)": "On restricted Hartree–Fock orbitals, in x2c-TZVPPall, plus MP2's change on going to x2c-QZVPPall with added diffuse functions. Hf to Hg instead have cc-pwCVTZ-PP and cc-pwCVQZ-PP, with core potentials. The valence is correlated, with any shells just under it, and the rest is frozen. It isn't extrapolated to a complete basis.", "thermal_terms": "An ideal gas at 1 bar, of rigid rotors with PBE0-D3(BJ)'s unscaled harmonic vibrations. The entropy of modes under about 100 cm⁻¹ is damped by Grimme's formula. Only one conformer counts, so entropies and free energies of floppy molecules are rough. All the methods share these terms, and the spin–orbit shift.", "charges_and_bond_orders": "Intrinsic charges and spin populations come from the DFT code's own form of intrinsic atomic orbitals, and bond orders are Wiberg–Mayer indices in similar orbitals.", "spin_orbit_coupling": "Only degenerate radicals' first-order lowering is counted, from their PBE0 orbitals, or for a free atom from the DFT code's built-in PBE atom."}, "check_against_measurements": "On 25 measured binding enthalpies of neutral ligands (mostly CO on transition metals, and amines and ethers on group 13), ωB97M-V is off by a mean of 13 kJ/mol (12%), and misses the marks that were set beforehand. Its changes between like molecules are 52% off, and 23 of the 27 clear ones have the right sign. The other methods' mean errors are PBE0-D3(BJ) 14% (a miss), r²SCAN-D4 17% (a miss), ωB97M(2) 27% (a miss), CCSD(T) 9.9% on 18. CCSD(T)'s leaves out 2 cases with a free Cu atom or opposed spins, withheld by a rule made after this check showed that such values can be far off.", "check_of_the_search": "Of 139 random reactions that were searched again, with 2.5 times the effort and other random starts, 0 of 263 species and 2 of 32 saddles came out over 4 kJ/mol lower. The largest fall in a barrier was 41 kJ/mol (13%). The reaction enthalpies moved by a mean of 0.1 kJ/mol (0.04%). That leaves out 1 whose repeat hadn't ended.", "products_less_reactants": {"enthalpy_at_298_K_kJ_per_mol": {"ωB97M-V": 77.1, "PBE0-D3(BJ)": 86.3, "r²SCAN-D4": 83.5, "ωB97M(2)": 79.5, "CCSD(T)": 80.4}, "agreement": "The 5 values agree on its sign. They span 9 kJ/mol, or 12% of ωB97M-V's.", "its_parts_kJ_per_mol": {"ωB97M-V electronic energy": 83.5, "spin–orbit shift": 0.0, "PBE0-D3(BJ) zero-point energy": -5.8, "heating to 298 K": -0.6}, "PBE0-D3(BJ)_entropy_at_298_K_J_per_mol_K": 171, "ωB97M-V_Gibbs_energy_at_1_bar_kJ_per_mol": {"298 K": 26, "500 K": -10, "700 K": -46}, "D3(BJ)_dispersion's_part_of_PBE0's_value_kJ_per_mol": 30.6}, "the_broken_bond_in_PBE0-D3(BJ)": {"ligand": "PMe3", "distances_Å": {"Ga–P": 2.501}, "bond_order": 0.59, "relaxed_force_constant_N_per_m": 60, "ligand's_intrinsic_charge_e": 0.4, "ligand's_Bader_charge_e": 0.18, "electronic_energy_to_part_the_unrelaxed_fragments_kJ_per_mol": 120, "their_relaxation_afterwards_kJ_per_mol": {"the rest": -22, "the ligand": -7}}, "ceilings_on_the_rate": {"method": "A rough ceiling, as no path was searched: the equilibrium constant, times the rate at which the two products would rejoin if every collision of hard spheres 5 Å across did so, and at most kT/h. A barrier to rejoining, a change of spin or the need to line up makes the real rate lower, perhaps by powers of ten. It's the forward rate alone, in the high-pressure limit, so a small molecule at a reactor's pressure can be far slower, and a surface far faster. The rates aren't checked against measurements, and an error of 10 kJ/mol changes one 8-fold at 300 °C. The methods share their entropies, whose error can be tenfold too, and isn't in the spread.", "200 °C": {"log10_of_the_rate_per_s": {"ωB97M-V": 10.3, "PBE0-D3(BJ)": 9.3, "r²SCAN-D4": 9.6, "ωB97M(2)": 10.1, "CCSD(T)": 10.0}, "spread_across_methods_in_powers_of_ten": 1.0, "in_ωB97M-V": {"set_by": "the products' parting", "ΔH_kJ_per_mol": 75, "log10_of_the_prefactor_of_exp(−ΔH/RT)_per_s": 18.6}}, "300 °C": {"log10_of_the_rate_per_s": {"ωB97M-V": 11.8, "PBE0-D3(BJ)": 11.0, "r²SCAN-D4": 11.2, "ωB97M(2)": 11.6, "CCSD(T)": 11.5}, "spread_across_methods_in_powers_of_ten": 0.8, "in_ωB97M-V": {"set_by": "the products' parting", "ΔH_kJ_per_mol": 73, "log10_of_the_prefactor_of_exp(−ΔH/RT)_per_s": 18.5}}, "400 °C": {"log10_of_the_rate_per_s": {"ωB97M-V": 12.8, "PBE0-D3(BJ)": 12.1, "r²SCAN-D4": 12.3, "ωB97M(2)": 12.6, "CCSD(T)": 12.6}, "spread_across_methods_in_powers_of_ten": 0.7, "in_ωB97M-V": {"set_by": "the products' parting", "ΔH_kJ_per_mol": 72, "log10_of_the_prefactor_of_exp(−ΔH/RT)_per_s": 18.4}}}, "species": [{"species": "GaEt3(PMe3)", "name": "triethyl(trimethylphosphine)gallium", "formula": "C9H24GaP", "spin": "singlet", "starts_relaxed": {"by the learned potential": 64, "by DFT, until clearly higher": 2}, "in_PBE0-D3(BJ)": {"bonds_to_the_centre": [{"ligand": "Et", "count": 3, "distances_Å": {"Ga–C": 1.998}, "bond_order": 0.84, "relaxed_force_constant_N_per_m": 199, "ligand's_intrinsic_charge_e": -0.33}, {"ligand": "PMe3", "count": 1, "distances_Å": {"Ga–P": 2.501}, "bond_order": 0.59, "relaxed_force_constant_N_per_m": 60, "ligand's_intrinsic_charge_e": 0.4}], "angles_degrees": {"C–Ga–C": [117], "C–Ga–P": [100]}, "centre's_charge_e": {"intrinsic": 0.58, "Bader": 1.25}, "dipole_moment_D": 4.52, "highest_filled_level_eV": -6.16, "orbital_gap_eV": 5.73, "zero_point_energy_kJ_per_mol": 808.8, "entropy_at_298_K_J_per_mol_K": 585, "strongest_harmonic_infrared_bands_[cm⁻¹,km/mol]": [[652, 75], [3013, 188], [3056, 90], [3070, 192], [3095, 136]], "atoms_Å": "Ga 0.000 0.000 0.000; C 2.789 -0.948 -0.425; C 1.981 0.262 0.029; H 3.871 -0.789 -0.358; H 2.555 -1.833 0.172; H 2.576 -1.212 -1.467; H 2.242 1.140 -0.573; H 2.258 0.524 1.056; C -2.182 -1.972 0.448; C -0.692 -1.749 0.672; H -2.542 -2.918 0.867; H -2.778 -1.173 0.896; H -2.436 -1.987 -0.618; H -0.115 -2.569 0.232; H -0.473 -1.785 1.745; C -0.655 2.878 -0.372; C -1.136 1.611 0.327; H -0.664 2.769 -1.462; H 0.373 3.122 -0.095; H -1.270 3.754 -0.141; H -1.157 1.776 1.410; H -2.173 1.395 0.048; C -0.215 -2.016 -3.049; P -0.366 -0.303 -2.455; C 0.786 0.617 -3.522; C -2.003 0.211 -3.059; H -0.930 -2.644 -2.515; H 0.787 -2.385 -2.828; H -0.400 -2.088 -4.123; H 0.689 1.684 -3.317; H 1.808 0.321 -3.285; H 0.590 0.432 -4.580; H -2.772 -0.371 -2.551; H -2.097 0.072 -4.138; H -2.161 1.262 -2.814"}}, {"species": "GaEt3", "name": "triethylgallium (TEGa)", "formula": "C6H15Ga", "spin": "singlet", "starts_relaxed": {"by the learned potential": 32, "by DFT, until clearly higher": 3}, "in_PBE0-D3(BJ)": {"bonds_to_the_centre": [{"ligand": "Et", "count": 3, "distances_Å": {"Ga–C": 1.974}, "bond_order": 0.86, "relaxed_force_constant_N_per_m": 217, "ligand's_intrinsic_charge_e": -0.29}], "angles_degrees": {"C–Ga–C": [120]}, "centre's_charge_e": {"intrinsic": 0.88, "Bader": 1.28}, "dipole_moment_D": 0.02, "highest_filled_level_eV": -6.82, "orbital_gap_eV": 6.27, "zero_point_energy_kJ_per_mol": 507.6, "entropy_at_298_K_J_per_mol_K": 442, "strongest_harmonic_infrared_bands_[cm⁻¹,km/mol]": [[552, 59], [561, 51], [3028, 222], [3091, 105], [3107, 108]], "atoms_Å": "Ga 0.000 0.000 0.000; C 2.707 -1.187 0.289; C 1.537 -1.037 -0.676; H 3.120 -0.216 0.574; H 2.404 -1.682 1.215; H 3.526 -1.773 -0.138; H 1.160 -2.021 -0.981; H 1.864 -0.566 -1.610; C -1.190 1.542 2.240; C 0.019 0.703 1.844; H -1.132 1.892 3.275; H -2.121 0.979 2.142; H -1.291 2.427 1.607; H 0.126 -0.157 2.516; H 0.945 1.273 1.975; C -1.428 -0.180 -2.598; C -1.562 0.319 -1.164; H -1.241 -1.256 -2.635; H -2.328 0.012 -3.190; H -0.595 0.302 -3.115; H -2.427 -0.145 -0.675; H -1.778 1.393 -1.146"}}, {"species": "PMe3", "name": "trimethylphosphine", "formula": "C3H9P", "smiles": "CP(C)C", "spin": "singlet"}], "run_times": ["search over shapes, conformers and spins, with the learned potential OrbMol-v2, 3 runs (13 to 35 atoms): 17 to 515 s each on 4 vCPUs (AMD EPYC).", "PBE0-D3(BJ) relaxations and vibrations, in the DFT code (35 atoms): 297 s on 16 vCPUs (AMD EPYC).", "single points in four functionals, with PBE0's charges and bond orders, in the DFT code (35 atoms): 176 s on 16 vCPUs (AMD EPYC).", "PBE0-D3(BJ) relaxations and vibrations, in the DFT code (22 atoms): 119 s on 8 vCPUs (AMD EPYC).", "single points in four functionals, with PBE0's charges and bond orders, in the DFT code (22 atoms): 74 s on 8 vCPUs (AMD EPYC).", "PBE0-D3(BJ) relaxations and vibrations, in the DFT code (13 atoms): 23 s on 4 vCPUs (AMD EPYC).", "single points in four functionals, with PBE0's charges and bond orders, in the DFT code (13 atoms): 56 s on 4 vCPUs (AMD EPYC).", "CCSD(T) in a triple-zeta basis, and MP2 in a quadruple-zeta one, in the DFT code (35 atoms): 73 s on one H200.", "CCSD(T) in a triple-zeta basis, and MP2 in a quadruple-zeta one, in the DFT code (22 atoms): 157 s on 32 vCPUs (AMD EPYC).", "CCSD(T) in a triple-zeta basis, and MP2 in a quadruple-zeta one, in the DFT code (13 atoms): 18 s on 16 vCPUs (AMD EPYC).", "PBE0-D3(BJ) single points of the two unrelaxed fragments, in the DFT code (22 atoms): 14 s on 8 vCPUs (AMD EPYC)."]}